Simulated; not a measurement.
{"formula": "CsAcGeS4", "space_group": "P2_1/m", "property": "relaxed structure and formation energy", "method": {"name": "r²SCAN+rVV10", "program": "dft", "known_error": "On compounds with a large volume per atom in our tests, it missed measured formation enthalpies by 0.06 eV per atom and volumes by 1.7% on average."}, "notes": ["A learned potential took the relaxation's first steps, and DFT finished it. No distortion of lower symmetry was looked for, except any that an order of spins or orbitals brings, so the crystal may be unstable against one.", "The values with spin–orbit coupling rest on a further run, with no atom moved. All the others leave it out.", "The hull is built from a list of measured and predicted phases of these elements, in the same method. Most of those were relaxed by a learned potential and then loosely by DFT, which in a few left the potential's cell as it was.", "A label such as S1 counts that element's sites, in the structure's order.", "The formation energy is relative to bcc Cs, fcc Ac, diamond Ge and orthorhombic S₈.", "Actinium has no stable isotope, so this crystal is radioactive.", "The gap in r²SCAN+rVV10 is typically 20 to 30% too narrow, by our tests."], "structure": {"cell": {"a": 6.736, "b": 6.817, "c": 9.495, "beta": 108.73}, "sites": [["Cs", "2e", 0.2213, 0.25, 0.4331], ["Ac", "2e", 0.2642, 0.25, 0.9515], ["Ge", "2e", 0.6985, 0.25, 0.8153], ["S", "2e", 0.8862, 0.25, 0.0569], ["S", "2e", 0.8949, 0.25, 0.6717], ["S", "4f", 0.4858, 0.5055, 0.7807]], "relaxed_in": "r²SCAN+rVV10", "before_relaxation": {"source": "a calculated one from the Alexandria database", "space_group": "P2_1/m", "cell": {"a": 6.904, "b": 6.879, "c": 9.672, "beta": 107.1}, "sites": [["Cs", "2e", 0.2287, 0.25, 0.4357], ["Ac", "2e", 0.2633, 0.25, 0.9498], ["Ge", "2e", 0.7107, 0.25, 0.8253], ["S", "2e", 0.8944, 0.25, 0.0593], ["S", "2e", 0.9062, 0.25, 0.6807], ["S", "4f", 0.4999, 0.5039, 0.7915]]}}, "values": {"formation_energy_eV_per_atom": -1.583, "energy_above_hull_meV_per_atom": 0, "cohesive_energy_eV_per_atom": 4.58, "band_gap_eV": 2.89, "gap_is_direct": false, "least_direct_gap_eV": 3.0, "density_g_per_cm3": 4.51, "volume_Å3_per_atom": 29.49, "magnetic_order": "none", "formation_energy_with_spin_orbit_eV_per_atom": -1.58, "band_gap_with_spin_orbit_eV": 2.88, "least_direct_gap_with_spin_orbit_eV": 2.99, "dimensions_of_bonding": 3, "is_polar": false, "nearest_neighbours_Å": {"Ge–S": 2.18, "Ac–S": 3.0, "Cs–S": 3.56}, "neighbours": {"Cs": "8 S at 3.56 to 3.66 Å [1 more S at 4.37 Å]", "Ac": "8 S (6 at 3.00 to 3.07 and 2 at 3.55 Å) and 2 Ge at 3.56 and 3.61 Å [1 more S at 3.98 Å]", "Ge": "4 S (1 at 2.18, 2 at 2.21 and 1 at 2.24 Å) [GeS₄ tetrahedron, angles 104 to 114°]", "S1": "1 Ge at 2.24 Å, 3 Ac (1 at 3.02 and 2 at 3.55 Å) and 1 Cs at 3.56 Å", "S2": "1 Ge at 2.18 Å, 1 Ac at 3.00 Å and 3 Cs (2 at 3.57 and 1 at 3.63 Å)", "S3": "1 Ge at 2.21 Å, 2 Ac at 3.05 and 3.07 Å and 2 Cs at 3.65 and 3.66 Å"}, "lowest_mixture_of_other_formulas": [{"formula": "Ac2GeS5", "space_group": "P2_1/c", "share_of_atoms": 0.571, "formation_energy_eV_per_atom": -1.831, "structure_is_by_analogy": true}, {"formula": "Cs2GeS3", "space_group": "C2/m", "share_of_atoms": 0.429, "formation_energy_eV_per_atom": -1.163, "structure_is_by_analogy": true}], "energy_above_that_mixture_meV_per_atom": -38}, "notes_on_the_results": {"notes": ["Through its 8 S, Ac shares edges with 4 Ac and 4 Ge, and corners with 2 Ac. Through its 4 S, Ge shares edges with 4 Ac. That count leaves out Cs.", "Another structure of this formula, one built by analogy with a form of CsSmGeS₄, in space group P2_12_12_1, is level with the crystal, and has nearly the same volume.", "No moments survive from a start with parallel spins.", "The band gap is indirect, from Γ to the zone-boundary point k = (0.5, 0, 0). The least direct gap lies at the zone-boundary point k = (0.5, 0, 0). Here k is in the reciprocal axes of the conventional cell."]}, "run_times": {"relaxation_and_ground_state": ["The learned potential PET-MAD, first guess at the structure, which DFT may not use (14 atoms): 14 s on 4 vCPUs (Intel Xeon).", "r²SCAN+rVV10 single point, 2 runs (14 atoms): 13 s (18 k-points) and 1.8 min (24 k-points, spin-polarised) on 4 vCPUs.", "r²SCAN+rVV10 single point (14 atoms, 96 k-points): 29 s on 16 vCPUs (Intel Xeon).", "r²SCAN+rVV10 relaxation (14 atoms, 24 k-points, 8 steps): 46 s on 16 vCPUs (AMD EPYC).", "r²SCAN+rVV10 single point with band energies, 2 runs (14 atoms, 24 k-points): 8 s (bands at 32 k-points) and 27 s (bands at 85 k-points) on 16 vCPUs.", "r²SCAN+rVV10+SOC single point with band energies (14 atoms, 18 k-points, bands at 13 k-points): 33 s on 16 vCPUs (AMD EPYC).", "Together these used 47 vCPU-minutes."]}}